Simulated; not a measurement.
{"formula": "LaSc2Ga4", "space_group": "Immm", "property": "relaxed structure and formation energy", "method": {"name": "r²SCAN", "program": "dft", "known_error": "On alloys and other crystals with few anions or none in our tests, it missed measured formation enthalpies by 0.05 eV per atom and volumes by 1.5% on average. Its competing phases and elements may have used any of our builds. Put on one zero, their energies agreed within 0.13 meV per atom in nine of ten, but about one magnetic run in fifty ended in another state."}, "notes": ["A learned potential took the relaxation's first steps, and DFT finished it. No distortion of lower symmetry was looked for, except any that an order of spins or orbitals brings, so the crystal may be unstable against one.", "The hull is built from a list of measured and predicted phases of these elements, in the same method. Most of those were relaxed by a learned potential and then loosely by DFT, which in a few left the potential's cell as it was.", "In our tests the cohesive energies of 22 transition metals missed by 0.4 eV per atom on average, and a compound carries its elements' errors in proportion.", "The states at the Fermi level are averaged over about 0.1 eV.", "A label such as Ga1 counts that element's sites, in the structure's order.", "The formation energy is relative to double hcp La, hcp Sc (ferromagnetic in r²SCAN, unlike the real metal; the moments lower that metal by about 40 meV per Sc atom) and α-Ga.", "Our list of phases has no other structure of this formula, so none was compared."], "values": {"formation_energy_eV_per_atom": -0.698, "energy_above_hull_meV_per_atom": 44, "cohesive_energy_eV_per_atom": 4.03, "band_gap_eV": 0.0, "states_at_fermi_level_per_eV_per_atom": 0.59, "unenhanced_sommerfeld_coefficient_mJ_per_K2_per_mol_of_atoms": 1.38, "density_g_per_cm3": 5.54, "volume_Å3_per_atom": 21.75, "magnetic_order": "none", "dimensions_of_bonding": 3, "is_polar": false, "nearest_neighbours_Å": {"Ga–Ga": 2.5, "Sc–Ga": 2.82, "La–Ga": 3.21}, "neighbours": {"La": "12 Ga (8 at 3.21 and 4 at 3.45 Å) and 4 Sc at 3.86 Å", "Sc": "7 Ga (1 at 2.82, 2 at 2.91 and 4 at 2.99 Å), 4 Sc at 3.71 Å and 2 La at 3.86 Å", "Ga1": "3 Ga (2 at 2.50 and 1 at 2.56 Å), 2 Sc at 2.91 Å and 4 La at 3.21 Å", "Ga2": "2 Ga at 2.50 Å (110° apart), 5 Sc (1 at 2.82 and 4 at 2.99 Å) and 2 La at 3.45 Å"}, "lowest_mixture_of_other_formulas": [{"formula": "ScGa", "space_group": "Cmcm", "share_of_atoms": 0.571, "formation_energy_eV_per_atom": -0.683, "structure_is_from": "the Materials Project"}, {"formula": "LaGa2", "space_group": "P6/mmm", "share_of_atoms": 0.429, "formation_energy_eV_per_atom": -0.819, "structure_is_from": "the Materials Project"}], "energy_above_that_mixture_meV_per_atom": 44}, "structure": {"cell": {"a": 4.088, "b": 4.226, "c": 17.629}, "sites": [["La", "2a", 0, 0, 0], ["Sc", "4j", 0.5, 0, 0.1858], ["Ga", "4i", 0, 0, 0.4274], ["Ga", "4j", 0.5, 0, 0.3455]], "relaxed_in": "r²SCAN", "before_relaxation": {"source": "a calculated one from the Alexandria database", "space_group": "Immm", "cell": {"a": 4.122, "b": 4.19, "c": 17.794}, "sites": [["La", "2a", 0, 0, 0], ["Sc", "4j", 0.5, 0, 0.1864], ["Ga", "4i", 0, 0, 0.4277], ["Ga", "4j", 0.5, 0, 0.3451]]}}, "notes_on_the_results": {"notes": ["No lower state came from starting with parallel or opposed spins."]}, "run_times": {"relaxation_and_ground_state": ["The learned potential PET-MAD, first guess at the structure, which DFT may not use (7 atoms): 13 s on 4 vCPUs (Intel Xeon).", "r²SCAN single point, 8 runs: from 7 s (7 atoms, 200 k-points, light settings) to 18 s (14 atoms, 100 k-points, spin-polarised, light settings) on 4 vCPUs (AMD EPYC), summing to 1.9 min.", "r²SCAN single point, 3 runs (14 atoms, 100 k-points, spin-polarised, light settings): 6 to 11 s each on 16 vCPUs (AMD EPYC), summing to 26 s.", "r²SCAN relaxation (7 atoms, 243 k-points, 6 steps): 8 s on 16 vCPUs (AMD EPYC).", "r²SCAN single point with band energies (7 atoms, 320 k-points, bands at 282 k-points): 10 s on 16 vCPUs (AMD EPYC).", "Together these used 20 vCPU-minutes."]}}